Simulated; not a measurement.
{"formula": "CuAu6Zn2", "space_group": "P4_2/mnm", "property": "plasma frequency and Fermi velocity", "method": {"name": "r²SCAN", "program": "The DFT code and BoltzTraP2 26.3.1", "known_error": "In our tests on 28 metals, its plasma frequencies missed the measured ones by 13% in the median and were mostly too high, most of all in the magnets Fe and FeSn, at 1.7 and 2.6 times the measured."}, "notes": ["BoltzTraP2 interpolated the bands from 8959 irreducible k-points. The sums over the Fermi surface are at 300 K, without spin–orbit coupling. The plasma frequency is Drude's, unscreened. All electrons are taken to have one mean free path λ, which isn't calculated. Correlations that make electrons heavier are left out."], "structure": {"cell": {"a": 8.313, "c": 4.173}, "sites": [["Cu", "2a", 0, 0, 0], ["Au", "4f", 0.3621, 0.3621, 0], ["Au", "8i", 0.0147, 0.3225, 0], ["Zn", "4g", 0.3141, 0.6859, 0]], "relaxed_in": "r²SCAN", "starting_structure": "a calculated one from the Alexandria database"}, "values": {"plasma_frequency_eV": 7.47, "rms_fermi_velocity_1e5_m_per_s": 11.0, "resistivity_times_mean_free_path_1e-16_ohm_m2": 10.2, "lowest_plasma_frequency_eV": 7.15, "highest_plasma_frequency_eV": 8.09, "resistivity_times_mean_free_path_along_best_axis_1e-16_ohm_m2": 9.03, "resistivity_times_mean_free_path_along_worst_axis_1e-16_ohm_m2": 10.9}, "ground_state": {"method": "r²SCAN", "program": "dft", "energy_above_hull_meV_per_atom": 2, "magnetic_order": "none"}, "notes_on_the_results": {"notes": ["The plasma frequency is 7.15 eV in the ab plane and 8.09 along c, with a root mean square of 7.47. On their own k-mesh, these sums have 0.28 states per eV and atom at the Fermi level.", "The resistivity times λ is 10.9 × 10⁻¹⁶ Ω m² in the ab plane and 9.03 along c, with a harmonic mean of 10.2."]}, "run_times": {"this_property": ["r²SCAN single point with band energies, 35 runs (18 atoms, 160 k-points): from 11 s (bands at 40 k-points) to 2.9 min (bands at 320 k-points) on 16 vCPUs, summing to 32 min.", "BoltzTraP2, band interpolation and Boltzmann transport, 5 runs (18 atoms): from 10 s (8 bands, 40 irreducible k-points) to 33 s (10 bands, 1,248 irreducible k-points) on 4 vCPUs (AMD EPYC), summing to 93 s.", "BoltzTraP2, band interpolation and Boltzmann transport, 2 runs (18 atoms, 10 bands): 68 s (3,354 irreducible k-points) and 7.2 min (8,959 irreducible k-points) on 32 vCPUs.", "Together these used 13 vCPU-hours."]}}